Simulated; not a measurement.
{"step": "AlBrI2* → AlBrI* + I*", "face": "Al₃Ti(110)", "about": "Part of a network of reactions for the thermal atomic layer deposition of Al3Ti on itself. The slab was cut from the crystal at rev-vdW-DF2's lattice (a = 3.833, c = 8.610 Å), and is 8.1 Å thick, with its lowest 57% of atoms held and Al outermost. In rev-vdW-DF2 it had the lowest surface energy of 23 endings of 9 low-index faces that aren't polar, each in its smallest cell, at chemical potentials midway between those of the film's equilibria with its two neighbouring solids. In rev-vdW-DF2's tests of this slab with Cl, CO and an adatom, a finer k-mesh than the energies' moved an energy of adsorption by up to 0.03 eV (1.9%), a wider cell (where the site was the same) by 0.007 eV (0.5%), and more held layers by 0.07 eV (4.5%), where the percentages are of those energies' mean size.", "method": "Plane-wave PAW DFT in our DFT code. rev-vdW-DF2 made the structures and vibrations, from starts that learned potentials proposed, and r²SCAN+rVV10, optB88-vdW and RPBE are single points on those structures. optB88-vdW is close kin to rev-vdW-DF2, so their agreement shows little, and RPBE has no dispersion, so it binds large fragments too weakly. A star marks what is adsorbed. Each fragment is alone in its cell on a clean face, where a film that grows is crowded and rough. Energies are electronic, with no zero-point energy unless they say so. The slab is Al66Ti18, with its lowest 48 atoms held, in a cell of 1.40 nm² by 25 Å, with a dipole correction. Its k-mesh is 2×2 shifted for structures and 3×3 shifted for energies, which are extrapolated from a Gaussian smearing of 0.2 eV. Each energy had a search for lower electronic states. rev-vdW-DF2's also tested for a magnet, and the other methods have spin only where it found one. Wavenumbers are with the slab held still, so by the reduced mass the stretch of a bond to one of its atoms is too low, by up to about half where that atom is much the lighter. Reactants and products are each at their lowest found, and apart, from runs that aren't among those timed here. Free molecules and solids were relaxed in rev-vdW-DF2 too, in cells and meshes of their own, and each method has one cutoff for them and the slab. Atoms count as bonded within 1.22 times the sum of their covalent radii plus 0.1 Å, and hollows of different stacking aren't told apart.", "search": "The learned potential PET-MAD began 18 scans and 40 guesses with the bonds half made, and refined the lowest, which it also tried at 24 other places. Another learned potential climbed from 32 copies of the lowest tops. DFT tried 1 of the lowest paths, and a lower one may exist. Moves between sites and conformers are taken to be faster than the step. One calculator jumped between all these structures, which is the likely cause of any warning on its trajectory's energy.", "known_errors": ["Against 15 barriers of small molecules on Ru, Rh, Ir and NiAl, derived from measurements (three are those of functionals that match molecular beams, one of them RPBE), the mean absolute error was 0.41 eV (46% of the mean size) in rev-vdW-DF2, 0.50 (55%) in r²SCAN+rVV10, 0.35 (39%) in optB88-vdW and 0.16 (18%) in RPBE. On average rev-vdW-DF2 put the 7 from the gas 0.56 eV (77%) too low, the 5 splittings on the surface 0.29 eV (31%) too low and the 3 recombinations 0.28 eV (22%) too high. In rev-vdW-DF2, 29 differences between them of over 0.2 eV (0.87 on average) were 58% off, and 86% had the right sign. So rev-vdW-DF2 missed our pass mark (0.2 eV and 25%, with differences under 50% off and 85% right in sign). RPBE met it. Trends between faces are barely tested. No measured case had a halogen, a precursor or a large ligand, or was on Mo or a silicide.", "In all 26 whole reactions that were checked against tabulated enthalpies (of metal halides, carbonyls and RuO₄), all four methods put the way from the gaseous precursor to the film too far uphill, by a mean 1.6 to 1.9 eV a molecule (47% to 57% of the mean size). Their spread doesn't show this error, and how it's shared among the steps is unknown.", "A random 162 steps were searched again on PET-MAD alone, about three times as hard and from another seed. In rev-vdW-DF2 its top was over 0.1 eV lower (about 14% of a typical barrier) in 24, and that much higher in 11. Only 10 of the lower ones were converged saddles that lead to the products, and those were at most 0.5 eV lower.", "As a test of the program alone, VASP made r²SCAN+rVV10 single points on the same structures for 1099 steps of smaller fragments without spin. Its barriers differed from our DFT code's by a mean 0.004 eV (0.6% of their mean size), and by at most 0.03."], "outcome": "The top is a saddle that was converged on DFT's forces, with a negative curvature along its mode. DFT relaxations from its two sides gave the structures before and after it. Those could stop at 0.05 eV/Å, so either may be a shelf and no true minimum.", "top_above_the_reactants_eV": {"rev-vdW-DF2": 0.02, "r²SCAN+rVV10": 0.03, "optB88-vdW": 0.03, "RPBE": 0.02, "range": "0.01 eV, of values near zero (0.01 eV without RPBE)"}, "top_above_the_free_molecule_eV": {"rev-vdW-DF2": -2.34, "r²SCAN+rVV10": -2.39, "optB88-vdW": -2.29, "RPBE": -1.31, "range": "1.08 eV, 52% of their mean size (0.10 eV without RPBE)", "signs": "agree"}, "reaction_energy_eV": {"rev-vdW-DF2": -0.01, "r²SCAN+rVV10": -0.03, "optB88-vdW": -0.02, "RPBE": -0.12, "range": "0.11 eV, of values near zero (0.02 eV without RPBE)", "signs": "too near zero to tell"}, "rates": {"about": "By transition-state theory, at kT/h over the highest in free energy of the top and the two sides, with no tunnelling, diffusion or count of equivalent paths. Where two fragments meet, a constant is per site, and is to be multiplied by both coverages. The adsorbate's atoms vibrate harmonically on a rigid slab, with imaginary modes and those under 50 cm⁻¹ raised to that, which understates the entropy of what is loosely bound.", "°C": [200, 300, 400], "forward": {"rev-vdW-DF2_zero_point_change_to_the_top_eV": -0.01, "rev-vdW-DF2_prefactor_over_the_top_at_300_°C_per_s": "2.2e+12", "log10_rate_constant_per_s": {"rev-vdW-DF2": [12.1, 12.2, 12.2], "r²SCAN+rVV10": [12.1, 12.2, 12.2], "optB88-vdW": [12.1, 12.1, 12.2], "RPBE": [12.1, 12.2, 12.2], "range": [0.0, 0.1, 0.0], "range_without_RPBE": [0.0, 0.1, 0.0]}}, "backward": {"rev-vdW-DF2_zero_point_change_to_the_top_eV": -0.01, "rev-vdW-DF2_prefactor_over_the_top_at_300_°C_per_s": "1.3e+12", "log10_rate_constant_per_s": {"rev-vdW-DF2": [11.8, 11.9, 11.9], "r²SCAN+rVV10": [11.5, 11.7, 11.7], "optB88-vdW": [11.7, 11.8, 11.8], "RPBE": [10.7, 10.9, 11.1], "range": [1.1, 1.0, 0.8], "range_without_RPBE": [0.3, 0.2, 0.2]}}, "from_the_gas": {"about": "Of an ideal gas that is trapped at every collision, and then either leaves or takes this step, on 15 sites a nm².", "collisions_per_site_and_s_at_10_Pa": [4300.0, 3900.0, 3600.0], "log10_chance_per_collision": {"rev-vdW-DF2": [0.0, 0.0, 0.0], "r²SCAN+rVV10": [0.0, 0.0, 0.0], "optB88-vdW": [0.0, 0.0, 0.0], "RPBE": [0.0, 0.0, 0.0], "range": [0.0, 0.0, 0.0], "range_without_RPBE": [0.0, 0.0, 0.0]}}}, "in_rev-vdW-DF2": {"apart": {"AlBrI2*": "Al to 4 Al and 1 Ti; Br to 1 Al; I to 1 Al (×2)", "AlBrI*": "Al to 4 Al and 1 Ti; Br to 1 Al; I to 1 Al", "I*": "I to 2 Al"}, "along_the_path": {"before": {"eV_against_the_top_on_the_structures_mesh": 0.0, "parting_Al1–I3_Å": 2.8, "bonded": "Al to 4 Al and 1 Ti; Br to 1 Al; I to 1 Al (×2)"}, "top": {"eV_against_the_top_on_the_structures_mesh": 0.0, "parting_Al1–I3_Å": 3.01, "bonded": "Al to 4 Al and 1 Ti; Br to 1 Al; I to 2 Al; I to 1 Al"}, "after": {"eV_against_the_top_on_the_structures_mesh": -0.06, "parting_Al1–I3_Å": 3.8, "bonded": "Al to 4 Al and 1 Ti; Br to 1 Al; I to 2 Al; I to 1 Al"}}, "at_the_top": {"bonds_to_the_slab_Å": {"Al1–Ti(s)": [2.63], "Al1–Al(s)": [2.84, 2.91, 2.92, 3.0], "Br2–Al(s)": [2.72], "I3–Al(s)": [2.8, 3.22], "I4–Al(s)": [2.92]}, "own_bonds_Å": {"Al1–Br2": 2.45, "Al1–I3": 3.01, "Al1–I4": 2.71}, "bader_charge_e": -1.25, "bader_charges_e": {"Al1": 0.89, "Br2": -0.79, "I3": -0.65, "I4": -0.69}, "work_function_eV": {"clean": 4.3, "with_it": 4.61}, "d_band_centre_of_the_bonded_atoms_when_clean_eV": 1.23, "largest_move_of_a_slab_atom_Å": 0.1, "wavenumbers_cm-1": "15i 22 32 48 59 79 82 90 104 159 283 299", "structure_Å": "Al1 0.00 0.00 1.36; Br2 -1.66 -1.26 2.66; I3 2.14 -1.71 2.62; I4 0.61 2.15 2.89; Ti(s) -0.10 0.05 -1.26; Al(s) 1.29 2.25 0.06; Al(s) -1.52 -2.13 0.08; Al(s) -1.49 2.19 -0.05; Al(s) 1.26 -2.15 0.00; Al(s) 3.97 -2.10 -0.01"}}, "notes": ["No barrier was sought between the gas and its adsorbed state."], "run_times": ["a search for a fragment's poses with the learned potential PET-MAD (88 atoms): 548 s on 16 vCPUs (Intel Xeon).", "a search for a step's saddles with the learned potential PET-MAD (88 atoms): 457 s on 16 vCPUs (Intel Xeon).", "rev-vdW-DF2 search for a saddle and its ends in our DFT code, with the learned potential PET-MAD choosing the steps, 2 runs (88 atoms): 142 to 169 s each on 16 vCPUs (AMD EPYC, Intel Xeon).", "rev-vdW-DF2 relaxation of a slab in our DFT code (84 atoms): 22 s on 16 vCPUs (AMD EPYC).", "rev-vdW-DF2 single point on a slab in our DFT code, with a search for lower electronic states, 3 runs (84 to 88 atoms): 16 to 940 s each on 16 vCPUs (AMD EPYC, Intel Xeon).", "r²SCAN+rVV10 single point on a slab in our DFT code, with a search for lower electronic states, 2 runs (84 to 88 atoms): 87 to 195 s each on 16 vCPUs (AMD EPYC).", "optB88-vdW single point on a slab in our DFT code, with a search for lower electronic states, 2 runs (84 to 88 atoms): 23 to 28 s each on 16 vCPUs (AMD EPYC).", "RPBE single point on a slab in our DFT code, with a search for lower electronic states, 2 runs (84 to 88 atoms): 21 to 47 s each on 16 vCPUs (AMD EPYC, Intel Xeon).", "searches for saddles and their ends with a learned potential, and not DFT (88 atoms): 28 s on one shared H100.", "rev-vdW-DF2 force constants of an adsorbate by finite differences in our DFT code (88 atoms): 259 s on 16 vCPUs (AMD EPYC)."]}